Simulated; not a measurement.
{"series": "Selective deposition: a molecule's loss from a layer of each inhibitor on bare W(110), by H₂ [hydrogen]", "what_changes": "the inhibitor", "about": "These values are gathered from the members' own records, and the series may have further members that aren't given here. A pair of members is compared in the methods that have both. The methods disagree on it if two put it in opposite orders, each by more than any stated margin, and it's otherwise too close to tell if one is within that margin. Signs are counted likewise. A percentage is null where the mean size is within the margin. Agreement between methods doesn't show that they're right.", "quantities": [{"quantity": "the energy of the fastest reaction's top, from the reactants, in eV", "methods_and_checks": ["Each member is the first loss from one small, full layer, of a molecule from its better-held half (or of the nearest pairs, for a disulfide). A molecule's going back as it came is left out of the losses by heat. Which sorts were searched depends on what lies near those molecules, such as a proton of the face's, so a difference between members may be their packings' doing. A lower path, or another reaction altogether, may exist. Plane-wave PAW DFT on slabs in the DFT code. Learned potentials proposed the structures, r²SCAN+rVV10 converged them, and any other method is a single point on those. Energies have no zero-point terms. The fastest of the searched reactions is taken for each member, by transition-state theory at 250 °C and 10 Pa, so its sort can change along the series. No rate can exceed the gas's collisions with a site. A star marks what is bound to the surface, and an amorphous face is one small patch, whose sites may not be typical. A product can fall back until its by-product leaves, or until a further step uses it up, which is assumed to take a second. An H atom that splits off an arriving molecule on a metal is assumed not to return. This method's transition states missed our check against measurements: r²SCAN+rVV10 put 18 of 19, mostly of small molecules on silicon and metals, lower against the gas than experiments do, and was off by 0.38 eV on average (76% of their mean size, or 3.7 decades in a rate at 250 °C), and rev-vdW-DF2 by 0.30 eV (59%). A second check judged r²SCAN+rVV10's mean errors by pass marks that we fixed beforehand. Its measurements are mostly of small molecules, and its desorptions mostly of weakly bound ones, near 200 K. The 55 free-energy barriers to desorption from metals were 22% off, mostly too high, which passes, but is no better than guessing one value for all (rev-vdW-DF2 was 30% off, mostly too low, and misses). Without Au and Ag r²SCAN+rVV10's error is 32%, which would miss. The 31 on bare oxides and graphite were 18% off, which passes (rev-vdW-DF2 was 29% off, and misses). The 20 prefactors of desorption were 1.5 decades off, mostly too high, which only just passes, but is no better than guessing one value for all. The 16 free-energy barriers to a first reaction on metals were 26% off, mostly too low, which misses (rev-vdW-DF2 was 26% off, mostly too low, and misses). The 14 free-energy barriers to a layer's decomposition on metals were 51% off, mostly too high, which misses, and is no better than guessing one value for all (rev-vdW-DF2 was 50% off, and misses). The worst was four times too high, in a perfect layer that left its fragments no free site, and 3 more layers gave no value. The 10 chances that a precursor reacts at a collision were 4.2 decades off, too high in 8, which misses, and is no better than guessing one value for all (rev-vdW-DF2 was 4.0 decades off, too high in 8, and misses). About half of those references are our estimates from the dose that saturates a face, whereas the calculation is for its best site. The 12 chances that H₂ or CH₄ reacts at a collision with a metal were 1.6 decades off, too high in 12, which passes (rev-vdW-DF2 was 1.0 decades off, too high in 10, and passes). The 43 full layers' densities were 27% off, which misses. On metals the outcome was right for 42 of 43 molecules that react on heating, and 18 of 27 that leave whole, which misses. Another 5 of its slowest cases hadn't ended. No rate was checked for a precursor of Mo, Ru or Hf, on a native oxide, or for any precursor on a layer. These are calculated steps on ideal slabs, and no forecast of whether or where a film grows, even where the methods agree. A rule that we built on such steps called 22 of 50 published cases of selective deposition rightly (44%), where always saying “no selectivity” gets 25."], "members": [{"member": "AcOH [acetic acid]", "note": "C₂H₃O₂* + H₂ → AcOH + H*. Its cell is the wider one. The layer is crowded, in that its weakest molecule gains 1.5 eV less than a lone one in r²SCAN+rVV10. Any one molecule's loss can relieve that, so a fast loss may only thin the layer.", "r²SCAN+rVV10": 1.62, "rev-vdW-DF2": 1.67, "optB88-vdW": 1.7}, {"member": "CF₃COOH [trifluoroacetic acid]", "note": "C₂F₃O* + H₂ → C₂HF₃O + H*. In r²SCAN+rVV10 its products lie 1.91 eV above that top, which can matter more to its rate. Its cell is the wider one. The layer is crowded, in that its weakest molecule gains 0.9 eV less than a lone one in r²SCAN+rVV10. Any one molecule's loss can relieve that, so a fast loss may only thin the layer. ", "r²SCAN+rVV10": -0.1, "rev-vdW-DF2": 0.04, "optB88-vdW": 0.11}, {"member": "C₆H₆ [benzene]", "note": "C₆H₅* + H₂ → C₆H₆ + H*. Its saddle is very loose, or another motion's. In r²SCAN+rVV10 its products lie 0.90 eV above that top, which can matter more to its rate. Its cell is the wider one. The layer is crowded, in that its weakest molecule gains 0.5 eV less than a lone one in r²SCAN+rVV10. Any one molecule's loss can relieve that, so a fast loss may only thin the layer.", "r²SCAN+rVV10": 0.43, "rev-vdW-DF2": 0.47, "optB88-vdW": 0.48}, {"member": "EtOH [ethanol]", "note": "C₂H₅O* + H₂ → EtOH + H*. Its saddle is very loose, or another motion's. Its cell is the wider one. The layer is crowded, in that its weakest molecule gains 1.1 eV less than a lone one in r²SCAN+rVV10. Any one molecule's loss can relieve that, so a fast loss may only thin the layer.", "r²SCAN+rVV10": 0.42, "rev-vdW-DF2": 0.43, "optB88-vdW": 0.49}, {"member": "Hacac [acetylacetone (enol)]", "note": "C₅H₇O₂* + H₂ → Hacac + H*. In r²SCAN+rVV10 its products lie 1.85 eV above that top, which can matter more to its rate. Its cell is the wider one. The layer is crowded, in that its weakest molecule gains 0.5 eV less than a lone one in r²SCAN+rVV10. Any one molecule's loss can relieve that, so a fast loss may only thin the layer.", "r²SCAN+rVV10": 0.43, "rev-vdW-DF2": 0.52, "optB88-vdW": 0.63}, {"member": "Hhfac [hexafluoroacetylacetone (enol)]", "note": "C₅HF₆O₂* + H₂ → Hhfac + H*. In r²SCAN+rVV10 its products lie 2.90 eV above that top, which can matter more to its rate. Its cell is the wider one. The bound molecule has a bond far longer than in the gas (H–H, by 21%), so it's only loosely called whole. ", "r²SCAN+rVV10": 0.74, "rev-vdW-DF2": 0.77, "optB88-vdW": 0.83}, {"member": "Hthd [2,2,6,6-tetramethyl-3,5-heptanedione (enol)]", "note": "C₁₁H₁₉O₂* + H₂ → Hthd + H*. In r²SCAN+rVV10 its products lie 2.40 eV above that top, which can matter more to its rate. Its cell is the wider one.", "r²SCAN+rVV10": 0.5, "rev-vdW-DF2": 0.56, "optB88-vdW": 0.68}, {"member": "MeSH [methanethiol]", "note": "CH₃S* + H₂ → MeSH + H*. A stretch of its way has no located saddle, and a higher one may lie there. Its cell is the wider one. The layer is crowded, in that its weakest molecule gains 1.6 eV less than a lone one in r²SCAN+rVV10. Any one molecule's loss can relieve that, so a fast loss may only thin the layer.", "r²SCAN+rVV10": 1.26, "rev-vdW-DF2": 1.27, "optB88-vdW": 1.35}, {"member": "MeSO₃H [methanesulfonic acid]", "note": "CH₃O₃S* + H₂ → MeSO₃H + H*. A stretch of its way has no located saddle, and a higher one may lie there. In r²SCAN+rVV10 its products lie 0.37 eV above that top, which can matter more to its rate. Its cell is the wider one. The layer is crowded, in that its weakest molecule gains 2.0 eV less than a lone one in r²SCAN+rVV10. Any one molecule's loss can relieve that, so a fast loss may only thin the layer. ", "r²SCAN+rVV10": 1.01, "rev-vdW-DF2": 1.0, "optB88-vdW": 1.05}, {"member": "OctPO₃H₂ [octylphosphonic acid]", "note": "C₈H₁₈O₃P* + H₂ → OctPO₃H₂ + H*. In r²SCAN+rVV10 its products lie 2.00 eV above that top, which can matter more to its rate. Its cell is the wider one. The layer is crowded, in that its weakest molecule gains 0.8 eV less than a lone one in r²SCAN+rVV10. Any one molecule's loss can relieve that, so a fast loss may only thin the layer. ", "r²SCAN+rVV10": 0.89, "rev-vdW-DF2": 0.97, "optB88-vdW": 1.03}, {"member": "PhSH [benzenethiol]", "note": "C₆H₅S* + H₂ → PhSH + H*. In r²SCAN+rVV10 its products lie 3.00 eV above that top, which can matter more to its rate. Its cell is the wider one. The layer is crowded, in that its weakest molecule gains 0.3 eV less than a lone one in r²SCAN+rVV10. Any one molecule's loss can relieve that, so a fast loss may only thin the layer.", "r²SCAN+rVV10": 0.94, "optB88-vdW": 0.93}, {"member": "SiMe₃(NMe₂) [(dimethylamino)trimethylsilane]", "note": "C₅H₁₄NSi* + H₂ → SiMe₃(NMe₂) + H*. Its saddle is very loose, or another motion's. In r²SCAN+rVV10 its products lie 0.26 eV above that top, which can matter more to its rate. Its cell is the wider one. The layer is crowded, in that its weakest molecule gains 0.3 eV less than a lone one in r²SCAN+rVV10. Any one molecule's loss can relieve that, so a fast loss may only thin the layer.", "r²SCAN+rVV10": 0.24, "rev-vdW-DF2": 0.26, "optB88-vdW": 0.22}, {"member": "SiPh(OMe)₃ [trimethoxy(phenyl)silane]", "note": "C₉H₁₃O₃Si* + H₂ → SiPh(OMe)₃ + H*. In r²SCAN+rVV10 its products lie 2.23 eV above that top, which can matter more to its rate. Its cell is the wider one. The layer is crowded, in that its weakest molecule gains 0.8 eV less than a lone one in r²SCAN+rVV10. Any one molecule's loss can relieve that, so a fast loss may only thin the layer. Of the layer's molecules, 1 broke further as it was packed. Only the others were tried, and the best held of those where the better-held half has none.", "r²SCAN+rVV10": 0.38, "rev-vdW-DF2": 0.41, "optB88-vdW": 0.42}, {"member": "benzaldehyde", "note": "C₇H₅O* + H₂ → benzaldehyde + H*. Its cell is the wider one. The layer is crowded, in that its weakest molecule gains 0.3 eV less than a lone one in r²SCAN+rVV10. Any one molecule's loss can relieve that, so a fast loss may only thin the layer.", "r²SCAN+rVV10": 0.56, "rev-vdW-DF2": 0.66, "optB88-vdW": 0.76}, {"member": "butanal", "note": "C₄H₇O* + H₂ → butanal + H*. Its saddle is very loose, or another motion's. In r²SCAN+rVV10 its products lie 0.32 eV above that top, which can matter more to its rate. Its cell is the wider one. The layer is crowded, in that its weakest molecule gains 0.4 eV less than a lone one in r²SCAN+rVV10. Any one molecule's loss can relieve that, so a fast loss may only thin the layer. ", "r²SCAN+rVV10": 1.06, "rev-vdW-DF2": 1.09, "optB88-vdW": 1.08}, {"member": "hexyne [3-hexyne]", "note": "C₆H₉* + H₂ → hexyne + H*. A stretch of its way has no located saddle, and a higher one may lie there. Its saddle is very loose, or another motion's. Its cell is the wider one. The layer is crowded, in that its weakest molecule gains 1.1 eV less than a lone one in r²SCAN+rVV10. Any one molecule's loss can relieve that, so a fast loss may only thin the layer.", "rev-vdW-DF2": 0.49, "optB88-vdW": 0.47}, {"member": "iPrOH [isopropanol]", "note": "C₃H₇O* + H₂ → iPrOH + H*. One of its bonds parts where no saddle was located, so its saddle is that of another stage. In r²SCAN+rVV10 its products lie 0.42 eV above that top, which can matter more to its rate. Its cell is the wider one. The layer is crowded, in that its weakest molecule gains 0.8 eV less than a lone one in r²SCAN+rVV10. Any one molecule's loss can relieve that, so a fast loss may only thin the layer. ", "r²SCAN+rVV10": 0.3, "rev-vdW-DF2": 0.4, "optB88-vdW": 0.52}, {"member": "pyrrole", "note": "C₄H₄N* + H₂ → pyrrole + H*. Its saddle is very loose, or another motion's. Its cell is the wider one. The layer is crowded, in that its weakest molecule gains 1.8 eV less than a lone one in r²SCAN+rVV10. Any one molecule's loss can relieve that, so a fast loss may only thin the layer.", "r²SCAN+rVV10": 0.78, "optB88-vdW": 0.99}]}, {"quantity": "the fastest reaction's barrier from the bound molecule, in eV"}, {"quantity": "the fastest reaction's effective free-energy barrier G at 250 °C and 10 Pa, in eV, such that its rate for a site is (kT/h) exp(−G/kT)"}]}